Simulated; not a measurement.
{"formula": "Rh3InSnSe2", "space_group": "R-3m", "property": "electric field gradients and quadrupole couplings", "method": {"name": "r²SCAN", "program": "dft", "known_error": "In our tests on 74 crystals, 83 quadrupole couplings of various elements lay typically 10% from the measured ones, and within 25% four times in five, though small ones can be far off."}, "notes": ["The gradients are for atoms at rest. Vzz is the tensor's principal value of largest size. A coupling is the size of eQVzz/h, for the isotope's tabulated quadrupole moment Q (Stone, IAEA, INDC(NDS)-0833, 2021).", "Spin–orbit coupling is left out, which can move the gradients at and beside In and Sn. In our tests it moved some heavy elements' by next to nothing, and Bi's in Bi₂Se₃ by over half."], "caution": "Some of these results are doubtful; see the notes after them.", "values": {"sites": {"Rh": {"Vzz_1e21_V_per_m2": 2.16, "asymmetry": 0.86}, "In": {"Vzz_1e21_V_per_m2": 18.3, "asymmetry": 0.0, "Vzz_axis": "along c (towards a neighbouring Se)", "isotope": "115In", "quadrupole_coupling_size_MHz": 341, "highest_NQR_line_MHz": 56.9}, "Sn": {"Vzz_1e21_V_per_m2": -27.5, "asymmetry": 0.0}, "Se": {"Vzz_1e21_V_per_m2": -10.2, "asymmetry": 0.0}}}, "structure": {"cell": {"a": 5.733, "c": 13.841}, "sites": [["Rh", "9d", 0.5, 0, 0.5], ["In", "3b", 0, 0, 0.5], ["Sn", "3a", 0, 0, 0], ["Se", "6c", 0, 0, 0.2909]], "relaxed_in": "r²SCAN", "starting_structure": "a calculated one, made by putting other elements into a structure from the Materials Project or the Crystallography Open Database and relaxing it with the learned potential PET-OMat"}, "ground_state": {"method": "r²SCAN", "program": "dft", "energy_above_hull_meV_per_atom": 27, "magnetic_order": "none"}, "notes_on_the_results": {"notes": ["By Löwdin's projections, In's p orbital along the axis of Vzz holds 0.47 electrons, and the two across it 0.72 each on average. These counts move charge from anions to cations, so they compare only between sites with like neighbours, and to about 0.03 electron. In our tests such counts followed large changes of a gradient, but not always those of about 10%.", "At Rh, Sn and Se, a coarser mesh of k-points may change the gradient by up to a quarter, or by 0.04 × 10²¹ V/m² where it is small.", "Where the asymmetry is near 1, Vzz's sign and axis say little."]}, "run_times": {"this_property": ["r²SCAN single point with electric field gradients (7 atoms, 15×15×15 k-mesh): 14 s on 16 vCPUs (AMD EPYC).", "r²SCAN single point with electric field gradients (7 atoms, 11×11×11 k-mesh): 17 s on 4 vCPUs (AMD EPYC).", "r²SCAN single point (7 atoms, 9×9×9 k-mesh): 16 s on 4 vCPUs (AMD EPYC).", "Together these used 5.9 vCPU-minutes."]}}